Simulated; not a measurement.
{"series": "WO(OH)* → WO* + OH*, on the clean faces of conductors", "what_changes": "the face", "about": "These values are gathered from the members' own records, and the series may have further members that aren't given here. A pair of members is compared in the methods that have both. The methods disagree on it if two put it in opposite orders, each by more than any stated margin, and it's otherwise too close to tell if one is within that margin. Signs are counted likewise. A percentage is null where the mean size is within the margin. Agreement between methods doesn't show that they're right.", "quantities": [{"quantity": "the reaction's energy, in eV", "methods_and_checks": ["Plane-wave PAW DFT. rev-vdW-DF2 made the structures and vibrations, from starts that learned potentials proposed, and r²SCAN+rVV10, optB88-vdW and RPBE are single points on those structures. optB88-vdW is close kin to rev-vdW-DF2, so their agreement shows little, and RPBE has no dispersion, so it binds large fragments too weakly. A star marks what is adsorbed. Each fragment is alone in its cell on a clean face, where a film that grows is crowded and rough. Energies are electronic, with no zero-point energy unless they say so. Against 9 binding energies of H, O and small molecules on Ru, Rh and Ir, derived from measurements, the mean absolute error was 0.33 eV (29% of the mean size) in rev-vdW-DF2, 0.49 (43%) in r²SCAN+rVV10, 0.33 (29%) in optB88-vdW and 0.29 (25%) in RPBE. In rev-vdW-DF2, all of them were too strong. RPBE's error is mostly that of NH₃ and two alkanes, which it binds too weakly or not at all. In rev-vdW-DF2, 7 differences between them of over 0.2 eV (0.61 on average) were 25% off, and 100% had the right sign. So rev-vdW-DF2 missed our pass mark (0.2 eV and 25%, with differences under 50% off and 85% right in sign). Trends between faces are barely tested. No measured case had a halogen, a precursor or a large ligand, or was on Mo or a compound. In all 26 whole reactions that were checked against tabulated enthalpies (of metal halides, carbonyls and RuO₄), all four methods put the way from the gaseous precursor to the film too far uphill, by a mean 1.6 to 1.9 eV a molecule (47% to 57% of the mean size). Their spread doesn't show this error, and how it's shared among the steps is unknown."], "members": [{"member": "W(110)", "rev-vdW-DF2": 0.76, "r²SCAN+rVV10": 0.76, "optB88-vdW": 0.78, "RPBE": 0.87}, {"member": "tetragonal WSi₂(112)", "rev-vdW-DF2": -0.26, "r²SCAN+rVV10": -0.2, "optB88-vdW": -0.26, "RPBE": -0.47}], "agreement": {"margin": 0.05, "all methods but RPBE": {"on_each_member's_sign": {"agree": 2, "disagree": 0}, "on_each_pair's_order": {"agree": 1, "disagree": 0}}, "all methods": {"on_each_member's_sign": {"agree": 2, "disagree": 0}, "on_each_pair's_order": {"agree": 1, "disagree": 0}}, "r²SCAN+rVV10 against rev-vdW-DF2": {"on_each_member's_sign": {"agree": 2, "disagree": 0}, "on_each_pair's_order": {"agree": 1, "disagree": 0}, "mean_difference": 0.03, "mean_absolute_difference_as_percent_of_the_mean_size": 5.9, "mean_absolute_difference_in_changes_between_members_as_percent_of_their_mean_size": 5.9}, "optB88-vdW against rev-vdW-DF2": {"on_each_member's_sign": {"agree": 2, "disagree": 0}, "on_each_pair's_order": {"agree": 1, "disagree": 0}, "mean_difference": 0.01, "mean_absolute_difference_as_percent_of_the_mean_size": 2.0, "mean_absolute_difference_in_changes_between_members_as_percent_of_their_mean_size": 2.0}, "RPBE against rev-vdW-DF2": {"on_each_member's_sign": {"agree": 2, "disagree": 0}, "on_each_pair's_order": {"agree": 1, "disagree": 0}, "mean_difference": -0.05, "mean_absolute_difference_as_percent_of_the_mean_size": 31.4, "mean_absolute_difference_in_changes_between_members_as_percent_of_their_mean_size": 31.4}}}, {"quantity": "the barrier, as the rise from the reactants to the highest of them, the top and the products, in eV", "methods_and_checks": ["Plane-wave PAW DFT. rev-vdW-DF2 made the structures and vibrations, from starts that learned potentials proposed, and r²SCAN+rVV10, optB88-vdW and RPBE are single points on those structures. optB88-vdW is close kin to rev-vdW-DF2, so their agreement shows little, and RPBE has no dispersion, so it binds large fragments too weakly. A star marks what is adsorbed. Each fragment is alone in its cell on a clean face, where a film that grows is crowded and rough. Energies are electronic, with no zero-point energy unless they say so. Against 15 barriers of small molecules on Ru, Rh, Ir and NiAl, derived from measurements (three are those of functionals that match molecular beams, one of them RPBE), the mean absolute error was 0.41 eV (46% of the mean size) in rev-vdW-DF2, 0.50 (55%) in r²SCAN+rVV10, 0.35 (39%) in optB88-vdW and 0.16 (18%) in RPBE. On average rev-vdW-DF2 put the 7 from the gas 0.56 eV (77%) too low, the 5 splittings on the surface 0.29 eV (31%) too low and the 3 recombinations 0.28 eV (22%) too high. In rev-vdW-DF2, 29 differences between them of over 0.2 eV (0.87 on average) were 58% off, and 86% had the right sign. So rev-vdW-DF2 missed our pass mark (0.2 eV and 25%, with differences under 50% off and 85% right in sign). RPBE met it. Trends between faces are barely tested. No measured case had a halogen, a precursor or a large ligand, or was on Mo or a silicide. In all 26 whole reactions that were checked against tabulated enthalpies (of metal halides, carbonyls and RuO₄), all four methods put the way from the gaseous precursor to the film too far uphill, by a mean 1.6 to 1.9 eV a molecule (47% to 57% of the mean size). Their spread doesn't show this error, and how it's shared among the steps is unknown."], "members": [{"member": "W(110)", "rev-vdW-DF2": 1.1, "r²SCAN+rVV10": 1.2, "optB88-vdW": 1.1, "RPBE": 1.1}, {"member": "tetragonal WSi₂(112)", "rev-vdW-DF2": 0.44, "r²SCAN+rVV10": 0.54, "optB88-vdW": 0.44, "RPBE": 0.3}], "agreement": {"margin": 0.05, "all methods but RPBE": {"on_each_member's_sign": {"agree": 2, "disagree": 0}, "on_each_pair's_order": {"agree": 1, "disagree": 0}}, "all methods": {"on_each_member's_sign": {"agree": 2, "disagree": 0}, "on_each_pair's_order": {"agree": 1, "disagree": 0}}, "r²SCAN+rVV10 against rev-vdW-DF2": {"on_each_member's_sign": {"agree": 2, "disagree": 0}, "on_each_pair's_order": {"agree": 1, "disagree": 0}, "mean_difference": 0.1, "mean_absolute_difference_as_percent_of_the_mean_size": 13.0, "mean_absolute_difference_in_changes_between_members_as_percent_of_their_mean_size": 0.0}, "optB88-vdW against rev-vdW-DF2": {"on_each_member's_sign": {"agree": 2, "disagree": 0}, "on_each_pair's_order": {"agree": 1, "disagree": 0}, "mean_difference": 0.0, "mean_absolute_difference_as_percent_of_the_mean_size": 0.0, "mean_absolute_difference_in_changes_between_members_as_percent_of_their_mean_size": 0.0}, "RPBE against rev-vdW-DF2": {"on_each_member's_sign": {"agree": 2, "disagree": 0}, "on_each_pair's_order": {"agree": 1, "disagree": 0}, "mean_difference": -0.07, "mean_absolute_difference_as_percent_of_the_mean_size": 9.1, "mean_absolute_difference_in_changes_between_members_as_percent_of_their_mean_size": 21.2}}}]}